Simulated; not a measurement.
{"formula": "La2PdAg", "space_group": "P2_1/m", "property": "electric field gradients and quadrupole couplings", "method": {"name": "r²SCAN", "program": "our DFT code", "known_error": "In our tests on 74 crystals, 83 quadrupole couplings of various elements lay typically 10% from the measured ones, and within 25% four times in five, though small ones can be far off."}, "notes": ["The gradients are for atoms at rest. Vzz is the tensor's principal value of largest size. A coupling is the size of eQVzz/h, for the isotope's tabulated quadrupole moment Q (Stone, IAEA, INDC(NDS)-0833, 2021). A site's number counts its element's sites in the structure's order.", "The gradient at Pd is what is left of large parts that cancel. In our repeats of gradients over 0.3 × 10²¹ V/m² that passed our other checks, our DFT code's and VASP's sizes differed by over a quarter at 3 of 36 sites of Pd and 12 of 55 of Pt."], "caution": "Some of these results are doubtful; see the notes after them.", "values": {"sites": {"La1": {"Vzz_1e21_V_per_m2": -4.78, "asymmetry": 0.52, "Vzz_axis": "along b", "isotope": "139La", "quadrupole_coupling_size_MHz": 23.8, "highest_NQR_line_MHz": 4.95}, "La2": {"Vzz_1e21_V_per_m2": 4.27, "asymmetry": 0.88, "Vzz_axis": "at 84° to its shortest bond (to Pd)", "isotope": "139La", "quadrupole_coupling_size_MHz": 21.3, "highest_NQR_line_MHz": 4.18}, "Pd": {"Vzz_1e21_V_per_m2": 3.59, "asymmetry": 0.81, "isotope": "105Pd", "quadrupole_coupling_size_MHz": 57.2, "highest_NQR_line_MHz": 15.6}, "Ag": {"Vzz_1e21_V_per_m2": -6.69, "asymmetry": 0.88}}}, "structure": {"cell": {"a": 5.952, "b": 4.788, "c": 8.131, "beta": 109.5}, "sites": [["La", "2e", 0.2242, 0.25, 0.1668], ["La", "2e", 0.2348, 0.25, 0.7008], ["Pd", "2e", 0.6772, 0.25, 0.0428], ["Ag", "2e", 0.6553, 0.25, 0.539]], "relaxed_in": "r²SCAN", "starting_structure": "a guess, made by putting other elements into another crystal's structure, and relaxing or resizing it with learned potentials"}, "ground_state": {"method": "r²SCAN", "program": "our DFT code", "energy_above_hull_meV_per_atom": 7, "magnetic_order": "none"}, "notes_on_the_results": {"notes": ["At Pd and Ag, a coarser mesh of k-points may change the gradient by up to a quarter, or by 0.04 × 10²¹ V/m² where it is small.", "Where the asymmetry is near 1, Vzz's sign and axis say little.", "The remaining notes are on the crystal's structure and ground state.", "Learned potentials relaxed some other structures of this formula and put them higher, and DFT didn't calculate them, so one may still be lower."]}, "run_times": {"this_property": ["Our DFT code, r²SCAN single point with electric field gradients, 2 runs (8 atoms): 25 s (864 k-points) and 51 s (1,960 k-points) on 16 vCPUs (AMD EPYC)."]}}